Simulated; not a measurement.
{"formula": "CaAlSi", "space_group": "I4_1md", "property": "orbital make-up of the electronic states", "method": {"name": "r²SCAN, with Löwdin's projections of the states", "program": "our DFT code", "known_error": "In our tests on 61 crystals, our DFT code and VASP agreed within 0.05 eV on a centre and 1 point on a share nine times in ten, but another choice of orbitals often changes a share by 10 to 60% of itself, and typically moves a centre by 0.1 eV, or by 0.3 for an early metal's d and 0.7 for a metal's p."}, "notes": ["Our DFT code projects the states on free atoms' orbitals, made orthogonal by Löwdin's method, and our own script averages over energy, so counts and shares are approximate.", "A shell's centre is the mean energy of the middle 80% of its filled states, over all its element's atoms, and its marks are the means around their 10% and 90% points. Its count includes its share of the bonds, so a formally empty shell has one too.", "Energies are from the Fermi level, and states are counted down to −17 eV. A shell may have gaps between its marks, so its centre is a mean and needn't be a level. Weight in a distant band can pull a mark far out, and the centre too.", "Densities of states are of both spins, and are converged to about 5%, except beside narrow peaks and in dips. Those at the Fermi level are averaged over about 0.1 eV, so beside a steep edge they take in its tail.", "The rest of the states lies in shells that aren't named, such as most elements' outer s, or in no orbital, as between the atoms. Most metals' empty p shells aren't projected on, so their neighbours' counts and shares take in part of that weight.", "The empty d shell of Ca is projected on for the shares, and not for the counts.", "The d shell of Ca is wide enough to take in part of the neighbours' states, so its weight at the Fermi level can be too high."], "values": {"filled_shells": {"Al 3p": {"electrons_per_atom": 2.5, "centre_eV": -3.22, "lower_mark_eV": -8.5, "upper_mark_eV": -0.6}, "Si 3p": {"electrons_per_atom": 3.5, "centre_eV": -2.81, "lower_mark_eV": -5.7, "upper_mark_eV": -0.8}}, "states_at_the_fermi_level_per_eV_per_atom": 0.35, "mean_states_per_eV_per_atom_in_ranges_from_the_fermi_level": {"−1.5 to 0 eV": 0.39, "−0.3 to 0 eV": 0.36, "0 to 0.3 eV": 0.31, "0 to 1.5 eV": 0.29}, "shares_at_the_fermi_level_percent": {"Ca 3d": 40, "Al 3p": 27, "Si 3p": 19, "the rest": 14}, "states_at_the_fermi_level_per_eV_per_atom_of_its_element": {"Ca 3d": 0.41, "Al 3p": 0.28, "Si 3p": 0.2}}, "structure": {"cell": {"a": 4.247, "c": 14.644}, "sites": [["Ca", "4a", 0, 0, 0], ["Al", "4a", 0, 0, 0.4174], ["Si", "4a", 0, 0, 0.5831]], "relaxed_in": "r²SCAN", "starting_structure": "a calculated one from the Alexandria database"}, "ground_state": {"method": "r²SCAN", "program": "our DFT code", "energy_above_hull_meV_per_atom": 12, "magnetic_order": "none"}, "notes_on_the_results": {"notes": ["Within 1.5 eV of the Fermi level the density of states, per eV and atom and averaged over about 0.1 eV, is highest (0.55) at the upper end of that range. Within 1.5 eV of the Fermi level it is lowest (0.22) at +1.20 eV.", "The remaining notes are on the crystal's structure and ground state.", "The crystal lies 12 meV per atom above another structure of this formula, one from the Materials Project in space group P-6m2."]}, "run_times": {"this_property": ["Our DFT code, r²SCAN single point with density of states, 2 runs (6 atoms, 9×9×9 k-mesh, 16×16×16 k-mesh for the density of states): 10 to 15 s each on 16 vCPUs.", "Of these, the runs added for the analysis of the shells (methods run: r²SCAN) used 2.7 vCPU-minutes.", "Of these, the runs added for the analysis of the Fermi level (methods run: r²SCAN) used 4.0 vCPU-minutes.", "A calculation may also rest on runs that weren't added for it."]}}